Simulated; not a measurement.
{"formula": "Ca2V3O8", "space_group": "P6_3", "property": "effective masses", "method": {"name": "r²SCAN+U without spin–orbit coupling or phonons, as the bare bands' conductivity masses, averaged over each edge's carriers at 300 K", "program": "The DFT code and BoltzTraP2 26.3.1"}, "notes": ["A carrier's mass is the harmonic mean over directions.", "The distance to the next band is the least at one k-point, among the states within 0.1 eV of the edge.", "The masses are averaged over magnetic domains.", "The moments are held in their order, which a real crystal may have lost at 300 K. Another order, even of nearly the same energy, can halve or double a heavy mass.", "Values are capped at 50 mₑ. A heavier mass is only rough, and the interpolation's noise can make it far too light.", "These masses can depend strongly on the U, and with the same U two codes differed by a quarter in one of our tests. Real carriers in such a crystal may hop as small polarons, which are left out.", "The remaining notes are on the crystal's structure and ground state.", "r²SCAN+U can choose the wrong magnetic order, or give one to a crystal that really has none.", "A U can give moments to a compound with one d electron that really has none, as it does the metal SrVO₃, and VO₂, whose ions really pair."], "caution": "Some of these results are doubtful; see the notes after them.", "structure": {"cell": {"a": 5.962, "c": 10.506}, "sites": [["Ca", "2b", "1/3", "2/3", 0], ["Ca", "2b", "1/3", "2/3", 0.4158], ["V", "6c", 0.1484, 0.3265, 0.6904], ["O", "2a", 0, 0, 0.091], ["O", "2b", "1/3", "2/3", 0.7876], ["O", "6c", 0.0429, 0.5347, 0.589], ["O", "6c", 0.137, 0.8284, 0.2832]], "relaxed_in": "r²SCAN+U (U = 1 eV on V)", "starting_structure": "a calculated one from the Alexandria database"}, "values": {"electron_mass_mₑ": 11, "electron_masses_by_direction_mₑ": {"in the ab plane": 7.7, "along c": "over 50"}, "electron_density_of_states_mass_mₑ": 14, "effective_density_of_conduction_states_at_300_K_per_cm3": 1.2e+21, "distance_to_the_next_conduction_band_of_its_spin_eV": 0.0, "hole_mass_mₑ": 8.8, "hole_masses_by_direction_mₑ": {"in the ab plane": 6.1, "along c": "over 50"}, "hole_density_of_states_mass_mₑ": 9.9, "effective_density_of_valence_states_at_300_K_per_cm3": 7.8e+20, "distance_to_the_next_valence_band_of_its_spin_eV": 0.0}, "ground_state": {"method": "r²SCAN+U", "program": "dft", "energy_above_hull_meV_per_atom": 129, "magnetic_order": "antiferromagnetic"}, "notes_on_the_results": {"notes": ["Electrons: 7.67 mₑ in the ab plane and 490 along c, with a harmonic mean of 11.4. Their density-of-states mass, with all bands and valleys, is 13.5 mₑ. At the edge's own wavevector, the next band of its spin lies 0.01 eV higher. Among the states within 0.1 eV of the edge, that vertical distance falls to zero.", "Holes: 6.12 mₑ in the ab plane and 81 along c, with a harmonic mean of 8.84. Their density-of-states mass, with all bands and valleys, is 9.89 mₑ. At the edge's own wavevector, the next band of its spin lies 0.03 eV lower. Among the states within 0.1 eV of the edge, that vertical distance falls to zero.", "The gap of these bands, 1.43 eV, is well under HSE06's, 3.04, but HSE06 can overstate the gaps of such compounds, so either may be the nearer.", "The magnetic cell is twice as large as the crystal's primitive cell. That folds the bands, so the next band can be the same one, brought from another wavevector.", "The remaining notes are on the crystal's structure and ground state.", "Another structure of this formula, one from the Materials Project in space group C2/m, lies 106 meV per atom below the crystal."], "on_the_method": {"known_error": "We have no test on magnets or on bands as narrow as its electrons' and holes', whose masses depend strongly on the functional and the U, and whose real carriers often hop as small polarons."}}, "run_times": {"this_property": ["r²SCAN+U single point with band energies, 6 runs (52 atoms, 96 k-points, spin-polarised): from 3.4 min (bands at 32 k-points) to 7.8 min (bands at 160 k-points) on 16 vCPUs (AMD EPYC), summing to 39 min.", "BoltzTraP2, band interpolation and Boltzmann transport (52 atoms, 32 bands, 176 irreducible k-points): 6 s on 4 vCPUs (Intel Xeon).", "Together these used 10 vCPU-hours."]}}